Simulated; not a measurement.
{"formula": "TiPtGe", "space_group": "F-43m", "property": "point defect", "of": {"defect": "interstitial H"}, "method": {"name": "DD-RSH-CAM supercell at one k-point, with the atoms held where r²SCAN left them after a search in PBEsol, and corrected for its size", "program": "VASP 6.6.1, with our DFT code for the band gap and the permittivities, and pydefect 0.10.1 for the correction", "known_error": "Hydrogen's levels were 0.13 eV from measured ones on average in eight semiconductors."}, "notes": ["Charges from +1 to −1 were calculated, in a supercell of 48 atoms whose images lie 10.3 Å apart. There, at one mean-value k-point, away from Γ, VASP relaxed eleven defect structures with PBEsol, and then, with r²SCAN, the best at each charge that the defect held. A relaxation stops, often at its first step in the second functional, once it is predicted to gain under 4 meV more in the first or 8 meV in the second, and that gain is counted. One that runs out of steps may have up to 50 meV left. The size correction (after Kumagai and Oba) uses a static permittivity of 22.", "Only its likeliest places were calculated, so a lower one may have been missed. Only the nearest neighbours are listed, so longer bonds may be left out.", "The remaining notes are on the crystal's structure and ground state.", "In an intermetallic compound, boride, carbide or silicide of a transition metal, the gap in r²SCAN can be too wide as well as too narrow.", "With spin–orbit coupling a gap in r²SCAN is usually too narrow, so it needn't be nearer the real one than the gap without."], "structure": {"cell": {"a": 5.948}, "sites": [["Ti", "4a", 0, 0, 0], ["Pt", "4c", 0.25, 0.25, 0.25], ["Ge", "4b", 0.5, 0.5, 0.5]], "relaxed_in": "r²SCAN", "starting_structure": "a calculated one from the Materials Project"}, "values": {"host_band_gap_eV": 1.39, "stable_charges": [1, -1], "transition_levels": [{"charges": "+1/-1", "above_valence_band_eV": 0.78, "below_conduction_band_eV": 0.62}]}, "ground_state": {"method": "r²SCAN", "program": "our DFT code", "energy_above_hull_meV_per_atom": 0, "magnetic_order": "none"}, "notes_on_the_results": {"notes": ["VASP then ran DD-RSH-CAM on three of the defect's structures and on the perfect cell, with the atoms held. Those are the states that were stable in r²SCAN or might become so, and the hybrid hasn't tested any other charge. The valence-band top is the perfect cell's highest level, moved by r²SCAN's step from its k-point to the true top, and the gap of 1.4 eV is DD-RSH-CAM's by our DFT code. These values leave out spin–orbit coupling, which narrows the ground state's gap by 0.13 eV. DD-RSH-CAM's share of exact exchange falls from 100% at short range to 6% at long range, which is the inverse of the crystal's electronic permittivity, and is half way between at 0.3 Å. Where a band edge is made of d levels whose shell isn't full, DD-RSH-CAM's gap can be far too wide: by 1 to 3 eV in the monoxides from MnO to NiO (Liu et al., 2020, J. Phys.: Condens. Matter 32, 015502). In our tests it is 0.7 eV too wide in TiO₂, whose shell is empty, and in LiCoO₂, whose cobalt has no moment, it is 6.5 eV where HSE06 gives 4.2.", "As the Fermi level rises through the gap, the defect's charge goes from +1 to −1. (+1/−1) lies 0.78 eV above the valence-band top and 0.62 eV below the conduction-band bottom. It takes more than one electron at once (negative U), and there the charge 0 lies 0.36 eV higher.", "Counting from the valence-band top, the study from r²SCAN's energies, in HSE06's gap of 1.6 eV, has (+1/−1) at 0.97 eV. That puts (+1/−1) 0.65 eV below HSE06's conduction-band bottom.", "At a charge of +1, it has 1 Pt at 1.66 Å. At a charge of −1, it has 1 Ti at 1.80 Å."]}, "run_times": {"this_property": ["Our DFT code, r²SCAN DFPT permittivity and Born charges with their ground state (3 atoms, 7×7×7 k-mesh, further k-points of its own for the field's response): 12 s on 4 vCPUs (AMD EPYC).", "Our DFT code, RPA@r²SCAN dielectric matrix at one q-point with its ground state (3 atoms, 2×2×2 k-mesh, 472 empty bands, 150 eV screening cutoff): 4 s on 4 vCPUs (AMD EPYC).", "Our DFT code, DD-RSH-CAM single point (3 atoms, 7×7×7 k-mesh): 18 s on 16 vCPUs (AMD EPYC).", "Our DFT code, DD-RSH-CAM's screened stand-in single point with band energies (3 atoms, 7×7×7 k-mesh, bands at 3 k-points): 45 s on 16 vCPUs (AMD EPYC).", "Our DFT code, r²SCAN single point (3 atoms, 6×6×6 k-mesh): 4 s on 4 vCPUs (AMD EPYC).", "Our DFT code, HSE06 single point with band energies (3 atoms, 7×7×7 k-mesh, bands at 3 k-points): 24 s on 16 vCPUs (AMD EPYC).", "Our DFT code, r²SCAN single point with band energies (3 atoms, 7×7×7 k-mesh, bands at 4 k-points): 6 s on 4 vCPUs (AMD EPYC).", "Our DFT code, r²SCAN DFPT Γ-point phonons, permittivity and Born charges with their ground state (3 atoms, 7×7×7 k-mesh, further k-points of its own for the field's response): 13 s on 4 vCPUs (AMD EPYC).", "pydefect, finite-size charge corrections, 13 runs: 2 s each on 4 vCPUs (Intel Xeon), summing to 26 s.", "Its runs, timed or not, include those on the perfect crystal, and the semilocal search for the defect's structures."]}}